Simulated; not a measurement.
{"formula": "LuFe2", "space_group": "Fd-3m", "property": "plasma frequency and Fermi velocity", "method": {"name": "r²SCAN", "program": "The DFT code and BoltzTraP2 26.3.1", "known_error": "In our tests on 28 metals, its plasma frequencies missed the measured ones by 13% in the median and were mostly too high, most of all in the magnets Fe and FeSn, at 1.7 and 2.6 times the measured."}, "notes": ["BoltzTraP2 interpolated the bands from 195 irreducible k-points. The sums over the Fermi surface are at 300 K, without spin–orbit coupling. The plasma frequency is Drude's, unscreened. All electrons are taken to have one mean free path λ, which isn't calculated. Correlations that make electrons heavier are left out.", "These are the figures of the magnetic order that is given, and can change much with that order.", "The remaining notes are on the crystal's structure and ground state.", "r²SCAN puts the magnetic metals Cr, Fe and Co too low in energy beside many of their compounds, so one that has been made can seem unstable, most of all where that element is among its competing phases.", "r²SCAN can give a metal moments that are too large, or that the real one lacks, and can choose the wrong order."], "structure": {"origin_choice": 2, "cell": {"a": 7.214}, "sites": [["Lu", "8a", 0.125, 0.125, 0.125], ["Fe", "16d", 0.5, 0.5, 0.5]], "relaxed_in": "r²SCAN", "starting_structure": "a calculated one from the Materials Project"}, "values": {"plasma_frequency_eV": 3.77, "rms_fermi_velocity_1e5_m_per_s": 2.87, "resistivity_times_mean_free_path_1e-16_ohm_m2": 13.0, "spin_polarisation_of_current_percent": 34}, "ground_state": {"method": "r²SCAN", "program": "dft", "energy_above_hull_meV_per_atom": 5, "magnetic_order": "ferromagnetic"}, "notes_on_the_results": {"notes": ["The mean plasma frequency is 3.08 eV for the majority spin and 2.17 eV for the minority spin, which add in squares. In these sums the two spins have 0.13 and 0.91 states per eV and atom, with root-mean-square velocities of 6.71 and 1.76 × 10⁵ m/s. With one relaxation time, the current's spin polarisation is 34%, in favour of the majority spin."]}, "run_times": {"this_property": ["r²SCAN single point with band energies, 2 runs (6 atoms, 1,024 k-points, spin-polarised): 16 s (bands at 35 k-points) and 22 s (bands at 84 k-points) on 4 vCPUs (AMD EPYC).", "r²SCAN single point with band energies, 3 runs (6 atoms, 1,024 k-points, spin-polarised): from 13 s (bands at 195 k-points) to 17 s (bands at 320 k-points) on 16 vCPUs (AMD EPYC), summing to 47 s.", "BoltzTraP2, band interpolation and Boltzmann transport, 3 runs (6 atoms, 15 bands): from 15 s (84 irreducible k-points) to 17 s (195 irreducible k-points) on 4 vCPUs (Intel Xeon), summing to 49 s.", "Together these used 18 vCPU-minutes."]}}